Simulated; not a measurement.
{"formula": "Ga3AlN4", "space_group": "Cm", "property": "Seebeck coefficient against doping and temperature", "of": {"carriers": "electrons"}, "method": {"name": "Boltzmann equation at a constant relaxation time, on r²SCAN's bands with spin–orbit coupling", "program": "The DFT code and BoltzTraP2 26.3.1"}, "notes": ["BoltzTraP2 interpolated the bands from 252 k-points that symmetry leaves distinct, and misses further points near the edges by about 1 meV.", "Each mass is that of one parabolic band with as many electrons and the same conductivity or Seebeck coefficient.", "The values without an axis are for grains of all orientations side by side. In so low a symmetry the axes are the conductivity's principal ones, which are found anew at each doping and temperature.", "While one sign of carrier conducts, the coefficient depends on how the relaxation time changes with energy, and not on its length. The second set of values has scattering in proportion to the density of states, which in doped crystals missed measurements by more, nearly always falling short, and sometimes had the wrong sign.", "The highest power factor is sought among the dopings of 10¹⁷ to 10²¹ per cm³ that give the coefficient the carriers' own sign, and leave the Fermi level within 0.5 eV of the gap.", "Doping only moves the Fermi level in the static crystal's bands, which is crude at 10²¹ per cm³. Phonon drag and polarons are left out, and whether the crystal can be so doped or so heated isn't calculated.", "The remaining notes are on the crystal's structure and ground state.", "The gap in r²SCAN is typically 20 to 30% too narrow, by our tests."], "caution": "Some of these results are doubtful; see the notes after them.", "structure": {"cell": {"a": 11.647, "b": 3.164, "c": 5.477, "beta": 118.05}, "sites": [["Ga", "2a", 0, 0, 0], ["Ga", "2a", 0.2487, 0, 0.5817], ["Ga", "2a", 0.498, 0, 0.4964], ["Al", "2a", 0.7482, 0, 0.0808], ["N", "2a", 0.1908, 0, 0.1837], ["N", "2a", 0.4379, 0, 0.7712], ["N", "2a", 0.6879, 0, 0.6937], ["N", "2a", 0.9332, 0, 0.2651]], "relaxed_in": "r²SCAN", "starting_structure": "an ordered model of a disordered alloy, made by putting other elements into a structure from the Materials Project or the Crystallography Open Database and relaxing it with the learned potential PET-OMat"}, "values": {"net_doping_per_cm3": [1e+18, 1e+19, 1e+20, 1e+21], "seebeck_coefficient_microvolt_per_K": {"300 K": [-301, -126, -33, null], "600 K": [-391, -202, -66, null], "900 K": [-446, -253, -95, null]}, "seebeck_coefficient_with_scattering_by_density_of_states_microvolt_per_K": {"300 K": [-252, -89, -16, null], "600 K": [-339, -155, -34, null], "900 K": [-391, -200, -54, null]}, "seebeck_coefficient_by_axis_microvolt_per_K": {"best conducting": {"300 K": [-301, -126, -33, null], "600 K": [-391, -202, -66, null], "900 K": [-446, -253, -95, null]}, "second": {"300 K": [-301, -126, -33, null], "600 K": [-391, -202, -65, null], "900 K": [-446, -252, -95, null]}, "third": {"300 K": [-301, -126, -33, null], "600 K": [-391, -202, -66, null], "900 K": [-446, -253, -95, null]}}, "conductivity_over_relaxation_time_1e18_per_ohm_m_s": {"300 K": [0.12, 1.2, 10, null], "600 K": [0.12, 1.2, 10, null], "900 K": [0.11, 1.1, 9.9, null]}, "conductivity_over_relaxation_time_by_axis_1e18_per_ohm_m_s": {"best conducting": {"300 K": [0.13, 1.3, 11, null], "600 K": [0.12, 1.2, 11, null], "900 K": [0.12, 1.2, 10, null]}, "second": {"300 K": [0.12, 1.2, 10, null], "600 K": [0.12, 1.1, 9.9, null], "900 K": [0.11, 1.1, 9.7, null]}, "third": {"300 K": [0.12, 1.2, 9.8, null], "600 K": [0.11, 1.1, 9.7, null], "900 K": [0.11, 1.1, 9.5, null]}}, "fermi_level_above_the_conduction_band_bottom_eV": {"300 K": [-0.02, 0.07, 0.32, null], "600 K": [-0.1, 0.03, 0.31, null], "900 K": [-0.21, -0.01, 0.29, null]}, "conductivity_mass_in_electron_masses": {"300 K": [0.23, 0.23, 0.27, null], "600 K": [0.24, 0.24, 0.28, null], "900 K": [0.25, 0.25, 0.29, null]}, "seebeck_mass_in_electron_masses": {"300 K": [0.22, 0.22, 0.24, null], "600 K": [0.23, 0.23, 0.24, null], "900 K": [0.23, 0.23, 0.24, null]}, "highest_power_factor_over_relaxation_time_1e10_W_per_m_K2_s": {"300 K": 1.9, "600 K": 5.3, "900 K": 9.5}, "doping_at_that_power_factor_per_cm3": {"300 K": 9e+18, "600 K": 3e+19, "900 K": 5e+19}, "seebeck_coefficient_at_that_power_factor_microvolt_per_K": {"300 K": -134, "600 K": -134, "900 K": -134}, "gap_of_these_bands_eV": 2.9}, "ground_state": {"method": "r²SCAN", "program": "dft", "energy_above_hull_meV_per_atom": 4, "magnetic_order": "none"}, "notes_on_the_results": {"notes": ["The bands have a gap of 2.90 eV, against a gap of 2.90 eV without spin–orbit coupling.", "Within 0.3 eV of their bottom, the conduction bands have minima at Γ (one valley).", "A null Seebeck coefficient at one doping is where the Fermi level would lie over 0.5 eV beyond the gap, which wasn't calculated."], "on_the_method": {"known_error": "In our only tests with gaps over 1 eV in r²SCAN, on three oxides and TiCoSb, whose gaps reach 2.2 eV, it fell short of all 14 measured coefficients, typically by a third."}}, "run_times": {"this_property": ["r²SCAN+SOC single point with band energies, 3 runs (8 atoms, 120 k-points): from 6 s (bands at 45 k-points) to 12 s (bands at 121 k-points) on 16 vCPUs (AMD EPYC), summing to 29 s.", "BoltzTraP2, band interpolation and Boltzmann transport (8 atoms, 12 bands, 252 irreducible k-points): 9 s on 4 vCPUs (Intel Xeon).", "BoltzTraP2, band interpolation and search for valleys (8 atoms, 12 bands, 252 irreducible k-points): 6 s on 4 vCPUs (Intel Xeon).", "Together these used 8.7 vCPU-minutes."]}}